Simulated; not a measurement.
{"formula": "Mg2Cd2TeSe3", "space_group": "C2", "property": "point defect", "of": {"defect": "N on Te's site"}, "method": {"name": "HSE06 supercell at one k-point, with the atoms held where r²SCAN+rVV10 left them after a search in PBEsol, and corrected for its size", "program": "VASP 6.6.1, with our DFT code for the band gap and the permittivities, and pydefect 0.10.1 for the correction", "known_error": "Only two deep acceptors' levels were checked, which were 0.06 and 0.13 eV deeper than measured; it binds localised holes less deeply than our study in r²SCAN, by up to 2 eV in the widest gaps."}, "notes": ["Charges from +1 to −1 were calculated, in a supercell of 48 atoms whose images lie 11.5 Å apart. There, at one mean-value k-point, away from Γ, VASP relaxed nine defect structures with PBEsol, and then, with r²SCAN+rVV10, the best at each charge that the defect held. A relaxation stops, often at its first step in the second functional, once it is predicted to gain under 4 meV more in the first or 8 meV in the second, and that gain is counted. One that runs out of steps may have up to 50 meV left. The size correction (after Kumagai and Oba) uses a static permittivity of 8.2 to 8.3 by axis.", "Only the nearest neighbours are listed, so longer bonds may be left out.", "The remaining notes are on the crystal's structure and ground state.", "The gap in r²SCAN+rVV10 is typically 20 to 30% too narrow, by our tests.", "With spin–orbit coupling a gap in r²SCAN+rVV10 is usually too narrow, so it needn't be nearer the real one than the gap without."], "caution": "Some of these results are doubtful; see the notes after them.", "values": {"host_band_gap_eV": 2.38, "stable_charges": null, "transition_levels": [{"charges": "+1/0", "above_valence_band_eV": null, "below_conduction_band_eV": null}, {"charges": "0/-1", "above_valence_band_eV": null, "below_conduction_band_eV": null}]}, "structure": {"cell": {"a": 13.672, "b": 6.128, "c": 6.129, "beta": 116.44}, "sites": [["Mg", "4c", 0.132, 0, 0.3975], ["Cd", "4c", 0.128, 0.4753, 0.8691], ["Te", "2a", 0, 0.7496, 0], ["Se", "2b", 0, 0.2245, 0.5], ["Se", "4c", 0.25, 0.2359, 0.2595]], "relaxed_in": "r²SCAN+rVV10", "starting_structure": "a calculated one from the Open Quantum Materials Database"}, "ground_state": {"method": "r²SCAN+rVV10", "program": "our DFT code", "energy_above_hull_meV_per_atom": 49, "magnetic_order": "none"}, "notes_on_the_results": {"notes": ["VASP then ran HSE06 on three of the defect's structures and on the perfect cell, with the atoms held. Those are the states that were stable in r²SCAN or might become so, and the hybrid hasn't tested any other charge. The valence-band top is the perfect cell's highest level, moved by r²SCAN's step from its k-point to the true top, and the gap of 2.4 eV is HSE06's by our DFT code. These values leave out spin–orbit coupling, which narrows the ground state's gap by 0.15 eV.", "As the Fermi level rises through the gap, the defect's charge seems to go from +1 to 0, then −1. (+1/0) isn't settled: at a charge of 0, the study in r²SCAN, with self-interaction taken out, traps its hole, and the hybrid binds it less than that study does, and by under 0.6 eV if at all, on a structure from that study. The charge of +1 may not be stable at all, since the state at a charge of 0 may lie lower. (0/−1) isn't settled: at a charge of 0, the study in r²SCAN, with self-interaction taken out, traps its hole, and the hybrid binds it less than that study does, and by under 0.6 eV if at all, on a structure from that study. Whatever that state's energy, the charges +1 and −1 cross 0.19 eV above the valence-band top and 2.19 eV below the conduction-band bottom, so the acceptor level is at least that deep.", "Counting from the valence-band top, the study from r²SCAN+rVV10's energies, in the same gap, has (0/−1) at 0.38 eV. That study's energy at a charge of 0 isn't plain r²SCAN's, whose self-interaction tends to spread a carrier. The trapped hole's energy is taken from its orbital, as calculated in the same structure without that carrier.", "At a charge of −1, it has 2 Mg at 2.03 Å and 2 Cd at 2.20 Å, where Te had 2 Mg at 2.76 Å and 2 Cd at 2.79 Å. At a charge of +1, it has 2 Mg at 1.98 to 2.02 Å and 2 Cd at 2.19 Å, where Te had 2 Mg at 2.76 Å and 2 Cd at 2.79 Å, and 2 Se atoms have moved 0.8 to 1.1 Å off their sites, and two Se have formed a bond of 2.44 Å.", "With self-interaction taken out, the study in r²SCAN traps a hole 0.38 eV from the valence-band top, at a charge of 0. Methods can differ by half an eV or more on such a carrier, even on one structure.", "These further numbers aren't settled. A state at a charge of 0 isn't counted, since a carrier is bound less than in r²SCAN with its self-interaction taken out. If it is counted, then by HSE06's own states, at +1, 0 and −1, (+1/0) lies 0.12 eV above the valence-band top, and (0/−1) lies 0.27 eV above the valence-band top.", "No starting structure put a second hole into the first one's distortion, so a state with two may lie lower than any here, which would deepen its level or add one."]}, "run_times": {"this_property": ["Our DFT code, r²SCAN single point, 2 runs (8 atoms): 8 s (36 k-points) and 30 s (200 k-points) on 4 vCPUs.", "Our DFT code, r²SCAN single point with band energies (8 atoms, 36 k-points, bands at 106 k-points): 9 s on 16 vCPUs (AMD EPYC).", "Our DFT code, r²SCAN single point with band energies, 2 runs (8 atoms): 8 s (75 k-points, bands at 4 k-points) and 13 s (36 k-points, bands at 5 k-points) on 4 vCPUs.", "Our DFT code, HSE06 single point (8 atoms, 48 k-points): 44 s on 16 vCPUs (AMD EPYC).", "Our DFT code, r²SCAN DFPT Γ-point phonons, permittivity and Born charges with their ground state (8 atoms, 72 k-points, 7×7×7 k-mesh for the density and further k-points of its own for the field's response): 2.6 min on 16 vCPUs (AMD EPYC).", "pydefect, finite-size charge corrections, 17 runs: 2 to 4 s each on 4 vCPUs (AMD EPYC), summing to 52 s.", "Its runs, timed or not, include those on the perfect crystal, and the semilocal search for the defect's structures."]}}